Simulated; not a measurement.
{"formula": "NiRu2Pt2", "space_group": "I4/mmm", "property": "relaxed structure and formation energy", "method": {"name": "r²SCAN", "program": "dft", "known_error": "On magnetic metals in our tests, it missed measured formation enthalpies by 0.08 eV per atom and volumes by 2% on average. Its competing phases and elements may have used any of our builds. Put on one zero, their energies agreed within 0.13 meV per atom in nine of ten, but about one magnetic run in fifty ended in another state."}, "notes": ["A learned potential took the relaxation's first steps, and DFT finished it. No distortion of lower symmetry was looked for, except any that an order of spins or orbitals brings, so the crystal may be unstable against one.", "The values with spin–orbit coupling rest on a further run, with no atom moved and the spins started along c. All the others leave it out.", "The hull is built from a list of measured and predicted phases of these elements, in the same method. Most of those were relaxed by a learned potential and then loosely by DFT, which in a few left the potential's cell as it was.", "In our tests the cohesive energies of 22 transition metals missed by 0.4 eV per atom on average, and a compound carries its elements' errors in proportion.", "The states at the Fermi level are averaged over about 0.1 eV.", "The formation energy is relative to ferromagnetic fcc Ni, hcp Ru and fcc Pt.", "Our list of phases has no other structure of this formula, so none was compared.", "r²SCAN can give a metal moments that are too large, or that the real one lacks, and can choose the wrong order."], "caution": "Some of these results are doubtful; see the notes after them.", "structure": {"cell": {"a": 2.705, "c": 18.727}, "sites": [["Ni", "2a", 0, 0, 0], ["Ru", "4e", 0, 0, 0.2036], ["Pt", "4e", 0, 0, 0.4041]], "relaxed_in": "r²SCAN", "before_relaxation": {"source": "a calculated one from the Alexandria database", "space_group": "I4/mmm", "cell": {"a": 2.725, "c": 18.966}, "sites": [["Ni", "2a", 0, 0, 0], ["Ru", "4e", 0, 0, 0.2032], ["Pt", "4e", 0, 0, 0.4036]]}}, "values": {"formation_energy_eV_per_atom": -0.049, "energy_above_hull_meV_per_atom": 26, "cohesive_energy_eV_per_atom": 5.77, "band_gap_eV": 0.0, "states_at_fermi_level_per_eV_per_atom": 1.02, "unenhanced_sommerfeld_coefficient_mJ_per_K2_per_mol_of_atoms": 2.39, "density_g_per_cm3": 15.78, "volume_Å3_per_atom": 13.7, "magnetic_order": "ferromagnetic", "kind_of_order_is_decided_in_this_method": false, "net_moment_μB_per_formula_unit": 1.34, "formation_energy_with_spin_orbit_eV_per_atom": -0.045, "band_gap_with_spin_orbit_eV": 0.0, "states_at_fermi_level_with_spin_orbit_per_eV_per_atom": 1.02, "dimensions_of_bonding": 3, "is_polar": false, "nearest_neighbours_Å": {"Ru–Ru": 2.58, "Ni–Pt": 2.62}, "neighbours": {"Ni": "8 Pt at 2.62 Å and 4 Ni at 2.70 Å [cuboctahedron]", "Ru": "8 Ru (4 at 2.58 and 4 at 2.70 Å) and 4 Pt at 2.78 Å [cuboctahedron]", "Pt": "4 Ni at 2.62 Å, 4 Pt at 2.70 Å and 4 Ru at 2.78 Å [cuboctahedron]"}, "shortest_distances_of_other_pairs_Å": {"Ni–Ru": 3.81}, "lowest_mixture_of_other_formulas": [{"formula": "NiPt2", "space_group": "I4/mmm", "share_of_atoms": 0.6, "formation_energy_eV_per_atom": -0.125, "structure_is_from": "Alexandria"}, {"formula": "Ru", "share_of_atoms": 0.4}], "energy_above_that_mixture_meV_per_atom": 26}, "notes_on_the_results": {"notes": ["The magnetic order is undecided, since the lowest states are too close to rank with confidence."]}, "run_times": {"relaxation_and_ground_state": ["The learned potential PET-OMat, first guess at the structure, which DFT may not use (5 atoms): 10 s on 4 vCPUs (AMD EPYC).", "r²SCAN single point, 12 runs: from 6 s (5 atoms, 484 k-points, light settings) to 25 s (5 atoms, 1,600 k-points, spin-polarised) on 4 vCPUs, summing to 3.2 min.", "r²SCAN single point, 6 runs (spin-polarised): from 15 s (20 atoms, 169 k-points, light settings) to 79 s (20 atoms, 400 k-points, light settings) on 16 vCPUs (AMD EPYC), summing to 4.1 min.", "r²SCAN relaxation (5 atoms, 675 k-points, spin-polarised, 5 steps): 10 s on 16 vCPUs (AMD EPYC).", "r²SCAN single point with band energies (5 atoms, 1,600 k-points, bands at 292 k-points, spin-polarised): 13 s on 16 vCPUs (AMD EPYC).", "r²SCAN single point with density of states (5 atoms, 288 k-points, 2,304-point k-mesh for the density of states, spin-polarised): 34 s on 4 vCPUs (Intel Xeon).", "r²SCAN+SOC single point with density of states (5 atoms, 288 k-points, 2,304-point k-mesh for the density of states): 20 s on 16 vCPUs (AMD EPYC).", "Together these used 93 vCPU-minutes."]}}